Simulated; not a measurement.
{"material": "amorphous Al₆₂Y₃₈ oxynitride with 25% N", "family": "amorphous high-κ oxides", "design": {"base": "Al", "second": "Y", "second_percent": 38, "third": null, "third_percent": 0, "fourth": null, "fourth_percent": 0, "nitrogen": 25}, "nominal_atomic_percent": {"Al": 26.57, "N": 14.29, "O": 42.86, "Y": 16.29}, "method": "One cell of this glass, which learned potentials quenched from the melt and DFT then relaxed. One cell's values scatter about the glass's. Springs kept the hot anions from pairing. So fast a quench leaves more disorder than a real glass has, and the composition may really crystallise or unmix. VASP then calculated the cells in r²SCAN+rVV10 at one k-point, without spin. A cell counts as relaxed if no force is over 0.15 eV/Å. A learned potential proposes how the ions follow a strain or a field, and directions in which it slides are pinned. That can leave one cell's modulus a fifth too high. The moduli are Voigt's averages, an upper bound. Neighbours are counted within 1.32 times the cation's usual distance to its three nearest anions, and their means are over the cations. The mean bond length averages each kind of bond's median. The formation energy is from the elements' crystals and molecules, whose runs had their own cutoff and k-meshes, with no correction. The electrons' responses are plain r²SCAN's. The spectrum is of independent electrons on a finer mesh, with the empty bands raised by HSE06's shift. Tauc's line is fitted where α is 30,000 to 200,000 per cm, and no gap is given where it ends well below the cells' lowest transitions. The index is at 633 nm, from ε∞ in a finite field, with that spectrum's dispersion.", "check_against_measurements": {"summary": "Against measurements on dense films and bulk glasses of oxides and oxynitrides, this method's mean error, and its root-mean-square error in a change, were: density 1% low and 5% (45 cases); Young's modulus 18% low and 21% (29 cases); index 1% high and 3% (34 cases); dielectric constant κ 3% low and 37% (76 cases); Tauc gap 13% low and 23% (31 cases, and 1 with no value). Over amorphous materials of all sorts, they were 1% high and 2% for 50 bond lengths, and 1% high and 13% for 53 coordination numbers. No formation energy or thermal conductivity was compared.", "properties": {"density": {"bar": "met", "least_change_taken_as_resolved": "12%"}, "Young's modulus": {"bar": "missed, with an error in a change of 21% (23% among films), against a bar of 11% and 64% for predicting no change", "least_change_taken_as_resolved": "26%"}, "refractive index": {"bar": "missed, with an error in a change of 4.1% among films, against a bar of 3.5% and 19% for predicting no change", "least_change_taken_as_resolved": "7%"}, "dielectric constant κ": {"bar": "missed, with an error in a change of 37% (45% among films), against a bar of 15% and 90% for predicting no change", "least_change_taken_as_resolved": "57%"}, "Tauc gap": {"bar": "missed, with an error in a change of 23%, against a bar of 9% and 39% for predicting no change", "least_change_taken_as_resolved": "26%"}, "mean bond length": {"bar": "missed, with an error in a change of 2.7% among films, against a bar of 2% and 22% for predicting no change", "least_change_taken_as_resolved": "4%"}, "mean coordination number": {"bar": "missed, with an error in a change of 13% (15% among films), against a bar of 10% and 69% for predicting no change", "least_change_taken_as_resolved": "17%"}}}, "atoms_in_the_cell": {"Al": 26, "N": 14, "O": 42, "Y": 16}, "density_g_per_cm3": 3.966, "youngs_modulus_gpa": 136.654, "mean_coordination": 4.881, "mean_bond_length_angstrom": 2.059, "formation_energy_ev_per_atom": -2.955, "static_dielectric_constant": 11.63, "refractive_index": 1.919, "tauc_gap_ev": 4.509, "bulk_modulus_gpa": 105.602, "shear_modulus_gpa": 53.201, "electronic_dielectric_constant": 3.574, "hse06_gap_between_levels_at_gamma_ev": 3.863, "failures": [], "structure_from_the_learned_potential": {"cubic_cell_side_angstrom": 10.793, "positions_angstrom": {"Al": [[2.817, 3.235, 6.725], [6.198, 6.917, 5.842], [8.075, 0.103, 8.209], [8.758, 5.33, 7.254], [8.329, 6.34, 0.847], [3.007, 9.879, 1.547], [3.739, 7.007, 7.416], [9.166, 7.915, 6.922], [7.7, 4.316, 9.714], [5.526, 9.494, 7.72], [6.718, 6.988, 8.681], [7.661, 5.901, 3.486], [5.564, 4.555, 7.387], [0.706, 6.953, 8.962], [6.103, 3.573, 4.665], [10.725, 0.722, 3.132], [2.558, 5.648, 2.038], [3.795, 7.246, 10.442], [7.658, 2.517, 7.413], [6.326, 0.595, 5.624], [3.672, 5.393, 4.925], [1.696, 3.255, 3.66], [3.341, 0.323, 6.89], [10.383, 5.445, 2.707], [10.159, 9.835, 9.339], [10.592, 4.309, 10.657]], "N": [[7.305, 4.233, 7.954], [6.847, 2.343, 5.794], [4.974, 8.153, 6.56], [0.322, 8.474, 9.871], [2.731, 7.274, 8.911], [2.714, 6.641, 5.895], [8.785, 8.064, 1.227], [7.64, 6.851, 7.003], [4.199, 10.599, 8.461], [2.648, 3.87, 5.055], [10.304, 6.542, 7.533], [9.515, 4.942, 1.195], [1.036, 2.956, 10.275], [5.402, 5.121, 5.604]], "O": [[7.161, 0.043, 4.185], [7.035, 1.504, 8.777], [1.473, 1.615, 3.022], [9.618, 4.022, 6.393], [10.471, 9.805, 2.923], [4.192, 3.523, 7.826], [9.12, 1.369, 7.372], [9.424, 1.697, 2.418], [3.6, 5.72, 0.572], [9.297, 6.471, 3.666], [2.418, 3.91, 2.164], [6.82, 5.903, 1.892], [4.545, 0.252, 5.549], [7.668, 6.099, 9.955], [6.735, 7.266, 4.185], [10.451, 1.089, 4.852], [6.81, 3.433, 0.134], [5.386, 2.801, 3.189], [9.219, 9.455, 7.882], [0.556, 0.155, 8.636], [5.422, 7.717, 0.128], [1.489, 10.497, 0.868], [2.193, 1.645, 7.023], [6.861, 10.411, 6.978], [8.799, 10.749, 10.0], [0.126, 4.161, 3.86], [4.003, 0.402, 0.943], [6.477, 9.279, 2.271], [5.158, 6.063, 8.349], [1.537, 4.133, 7.622], [2.13, 9.842, 6.422], [3.986, 3.006, 10.767], [1.048, 6.46, 2.344], [7.584, 4.263, 3.97], [9.611, 8.786, 5.469], [2.897, 8.37, 0.681], [6.66, 0.707, 0.763], [9.292, 3.491, 9.647], [3.792, 9.403, 3.041], [3.844, 6.036, 3.229], [6.635, 8.744, 8.923], [0.82, 5.612, 10.076]], "Y": [[5.248, 7.59, 2.297], [8.448, 8.97, 3.55], [8.464, 1.892, 0.509], [10.772, 10.44, 6.34], [0.215, 2.392, 8.278], [3.335, 8.722, 5.096], [0.742, 5.343, 5.935], [5.232, 4.119, 1.465], [2.223, 1.921, 0.961], [2.679, 4.425, 9.573], [7.205, 9.285, 0.238], [9.046, 2.728, 4.6], [2.24, 9.626, 9.455], [0.222, 8.386, 1.307], [5.579, 0.435, 2.697], [5.181, 1.381, 9.924]]}}, "structure_relaxed_by_dft": {"cubic_cell_side_angstrom": 10.78, "positions_angstrom": {"Al": [[2.806, 3.233, 6.7], [6.191, 6.928, 5.885], [8.035, 0.026, 8.219], [8.696, 5.341, 7.314], [8.339, 6.314, 0.851], [3.086, 9.852, 1.485], [3.693, 6.986, 7.356], [9.102, 7.906, 6.973], [7.672, 4.295, 9.703], [5.533, 9.528, 7.688], [6.601, 7.068, 8.912], [7.617, 5.918, 3.496], [5.53, 4.57, 7.418], [0.687, 6.941, 8.966], [6.065, 3.57, 4.686], [10.67, 0.749, 3.182], [2.558, 5.636, 2.01], [3.9, 7.137, 10.237], [7.634, 2.472, 7.42], [6.325, 0.59, 5.582], [3.674, 5.391, 4.887], [1.686, 3.254, 3.656], [3.326, 0.336, 6.865], [10.38, 5.455, 2.729], [10.202, 9.859, 9.354], [10.57, 4.29, 10.653]], "N": [[7.255, 4.192, 7.956], [6.845, 2.328, 5.777], [4.945, 8.152, 6.593], [0.344, 8.463, 9.894], [2.674, 7.23, 8.844], [2.697, 6.648, 5.82], [8.771, 8.045, 1.263], [7.564, 6.865, 7.122], [4.198, 10.614, 8.44], [2.678, 3.859, 5.026], [10.266, 6.54, 7.546], [9.52, 4.926, 1.222], [1.01, 2.928, 10.262], [5.384, 5.132, 5.633]], "O": [[7.136, 10.778, 4.148], [7.012, 1.438, 8.774], [1.439, 1.614, 3.023], [9.565, 4.03, 6.432], [10.406, 9.828, 2.936], [4.171, 3.504, 7.82], [9.092, 1.332, 7.396], [9.39, 1.741, 2.461], [3.61, 5.74, 0.551], [9.271, 6.459, 3.682], [2.376, 3.908, 2.14], [6.812, 5.912, 1.878], [4.538, 0.237, 5.521], [7.759, 6.058, 9.933], [6.688, 7.274, 4.2], [10.417, 1.122, 4.893], [6.768, 3.425, 0.135], [5.354, 2.784, 3.207], [9.24, 9.438, 7.924], [0.601, 0.161, 8.612], [5.621, 7.464, 10.571], [1.547, 10.388, 0.847], [2.172, 1.647, 6.977], [6.878, 10.388, 6.902], [8.863, 10.777, 10.04], [0.132, 4.18, 3.885], [4.024, 0.462, 0.975], [6.391, 9.231, 2.178], [5.071, 6.055, 8.393], [1.529, 4.129, 7.6], [2.127, 9.817, 6.432], [3.956, 3.015, 10.769], [1.065, 6.478, 2.344], [7.521, 4.274, 3.958], [9.54, 8.769, 5.497], [3.316, 8.419, 0.537], [6.685, 0.728, 0.796], [9.264, 3.481, 9.649], [3.768, 9.347, 3.007], [3.892, 5.977, 3.169], [6.728, 8.923, 8.908], [0.806, 5.592, 10.073]], "Y": [[5.196, 7.545, 2.098], [8.401, 8.939, 3.579], [8.473, 1.924, 0.533], [10.74, 10.415, 6.345], [0.192, 2.382, 8.25], [3.345, 8.733, 5.068], [0.714, 5.372, 5.942], [5.206, 4.107, 1.492], [2.2, 1.897, 0.964], [2.656, 4.398, 9.551], [7.3, 9.346, 0.239], [9.019, 2.777, 4.616], [2.287, 9.563, 9.391], [0.184, 8.392, 1.336], [5.558, 0.429, 2.695], [5.184, 1.402, 9.941]]}}, "run_times": ["melt and quench on the learned potential PET-MAD-S 1.6 (with VASP's single points, to correct its pressure), 6 runs (98 atoms): 4,514 to 5,717 s each on 4 vCPUs (AMD EPYC).", "r²SCAN+rVV10 relaxation in VASP, 6 runs (98 atoms): 278 to 652 s each on 16 vCPUs (AMD EPYC).", "r²SCAN response to a field in VASP, 4 runs (98 atoms): 644 to 2,643 s each on 16 vCPUs (AMD EPYC, Intel Xeon).", "r²SCAN+rVV10 force constants in VASP, 4 runs (98 atoms): 417 to 666 s each on 16 vCPUs (AMD EPYC, Intel Xeon).", "r²SCAN+rVV10 elastic constants in VASP, 6 runs (98 atoms): 696 to 987 s each on 16 vCPUs (AMD EPYC).", "HSE06 levels in VASP, 4 runs (98 atoms): 194 to 229 s each on 16 vCPUs (AMD EPYC).", "r²SCAN optical spectrum in VASP, 4 runs (98 atoms): 600 to 851 s each on 16 vCPUs (AMD EPYC, Intel Xeon)."]}